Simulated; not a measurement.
{"formula": "TlCuPaSe3", "space_group": "Cmcm", "property": "magnetic ground state among collinear orders", "method": {"name": "r²SCAN+rVV10", "program": "dft", "known_error": "On compounds of Ce, Yb and the actinides in our tests, it told rightly whether a magnet has a net moment or is an antiferromagnet in 29 of 41, and gave moments to 30 of 43 that have no magnetic order. Its competing phases and elements may have used any of our builds. Put on one zero, their energies agreed within 0.13 meV per atom in nine of ten, but about one magnetic run in fifty ended in another state."}, "notes": ["The moments are spins alone, and a site's is that within a sphere whose radius is about 0.4 of its atom's shortest bond.", "The values with spin–orbit coupling rest on a further run, with no atom moved and the spins started along c. All the others leave it out.", "Few compounds of Pa have been made, so a missing competing phase is likelier than usual.", "A partly filled 5f shell has several states in r²SCAN, and a calculation can end in one that is up to 0.1 eV per atom above the lowest, with another gap and another ranking of the magnetic orders.", "The moments on protactinium are the spins alone, without the orbital moment, which opposes the spin and is usually as large or larger. The real moments on protactinium, and their order, may be quite different, or they may vanish.", "The fillings of the 5f orbitals in these states weren't compared, so some of the difference between them may not be a coupling of the spins.", "r²SCAN puts the filled 5f levels of protactinium too high and the empty ones too low, so the real gap may be much wider than r²SCAN's.", "With spin–orbit coupling a gap in r²SCAN+rVV10 is usually too narrow, so it needn't be nearer the real one than the gap without."], "caution": "Some of these results are doubtful; see the notes after them.", "values": {"magnetic_order": "antiferromagnetic", "kind_of_order_is_decided_in_this_method": true, "net_moment_μB_per_formula_unit": 0.0, "site_moments_μB": {"Pa": [0.97, -0.97]}, "with_spin_orbit": {"sizes_of_spin_moments_μB": {"Pa": 0.87}}, "without_it_on_the_same_k_points": {"sizes_of_spin_moments_μB": {"Pa": 0.97}}, "list_of_orders": [{"order": "the ground state's order (spins opposed in all of the Pa–Pa pairs at 4.00 Å, all at 5.34 Å and half at 7.55 Å)", "energy_meV_per_magnetic_atom": -18.9}, {"order": "spins opposed in all of the Pa–Pa pairs at 4.00 Å, half at 5.34 Å and half at 7.55 Å", "energy_meV_per_magnetic_atom": -17.7}, {"order": "spins opposed in all of the Pa–Pa pairs at 4.00 Å, none at 5.34 Å and half at 7.55 Å", "energy_meV_per_magnetic_atom": -16.2}, {"order": "parallel spins", "energy_meV_per_magnetic_atom": 0}]}, "structure": {"cell": {"a": 4.121, "b": 14.244, "c": 10.742}, "sites": [["Tl", "4c", 0, 0.2518, 0.25], ["Cu", "4c", 0, 0.535, 0.25], ["Pa", "4a", 0, 0, 0], ["Se", "4c", 0, 0.9342, 0.25], ["Se", "8f", 0, 0.3682, 0.5629]], "relaxed_in": "r²SCAN+rVV10", "starting_structure": "a calculated one from the Open Quantum Materials Database"}, "ground_state": {"method": "r²SCAN+rVV10", "program": "dft", "energy_above_hull_meV_per_atom": 0}, "notes_on_the_results": {"notes": ["By their coarse meshes of k-points, the list's energies can be several meV off.", "Spins are opposed in all of the Pa–Pa pairs at 4.12 Å and in all at 5.37 Å. The spins form alternating (112) layers, 3.2 Å apart. The pairs that Se bridges at over 140° are Pa–Se–Pa at 5.37 Å (142°), all opposed.", "This is the lowest state found from ten collinear starts. The list's distances and energies, per Pa, are from rougher runs with fewer k-points, on the structure relaxed from parallel spins. With the two compared states relaxed and with the full k-points, this state lies 54 meV per Pa below parallel spins. The list leaves out further states, from +0.6 up. In the list, the state at 0 is a metal.", "This order ends lower than in the list, after a relaxation that strains the crystal by up to 3.0%.", "The ground state's band edges weren't searched for again with spin–orbit coupling, so its gap with that may be too wide."]}}